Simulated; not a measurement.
{"title": "Selective deposition: the packing of a layer of pyridine on hydroxylated monoclinic ZrO₂(-111), with 4.5 bridging OH per nm²", "series": [{"series": "Selective deposition: a layer of pyridine on each surface", "what_changes": "the surface"}, {"series": "Selective deposition: a layer of each inhibitor on hydroxylated monoclinic ZrO₂(-111), with 4.5 bridging OH per nm²", "what_changes": "the inhibitor"}], "layer": "a layer of whole pyridine molecules", "equation": "pyridine → pyridine*", "notation": "A star marks what is bound to the surface.", "method": {"slab": "The slab was cut from the bulk crystal, with 3 trilayers, of which the lowest is held. Water was split on it, at places that were sought with the learned potential PET-MAD and ranked in r²SCAN+rVV10. Its back has the same ending, which is held too. For this record DFT relaxed all but the 45 held atoms of the slab's 126 (Zr₃₆H₁₂O₇₈), in a periodic cell of 11.97 by 12.18 Å at 114° (1.33 nm²) that is 27.5 Å high.", "dft": "Plane-wave PAW DFT in our DFT code, with a cutoff of 540 eV (around which the plane waves fade out), the Γ point alone, Gaussian smearing of 0.01 eV and a dipole correction. Each gas is one molecule in a box, at the same cutoff. Structures were converged on r²SCAN+rVV10's own forces, nearly always to 0.04 eV/Å, and to 0.1 unless a doubt says otherwise, by our optimiser, in which a learned potential only chooses the next point. Each energy is then a single point with a search for lower electronic states, magnetic ones included. The values in HSE06-D3(BJ), optB88-vdW, rev-vdW-DF2 and ωB97M-V are such single points on r²SCAN+rVV10's structures, and not those methods' own minima or saddles. VASP 6.6.1 repeated r²SCAN+rVV10's single points, with its own PAW datasets and a cutoff of 600 eV.", "form": "Its form is the adsorbed molecule's, with no further reaction.", "search": "Molecules were added one at a time, from 581 starts in all, which the potential PET-MAD (PET-MAD-S 1.6, learned from r²SCAN without spin), with D3(BJ) added, relaxed and ranked. The molecules could change their sites, and evenly spaced starts were tried too. The best were also annealed from 450 K with a second learned potential. At each listed coverage DFT took a few steps from the best few of each search, and relaxed the lowest. A lower packing may exist."}, "known_errors": ["This method's transition states missed our check against measurements: r²SCAN+rVV10 put 18 of 19, mostly of small molecules on silicon and metals, lower against the gas than experiments do, and was off by 0.38 eV on average (76% of their mean size, or 3.7 decades in a rate at 250 °C), and rev-vdW-DF2 by 0.30 eV (59%). A second check judged r²SCAN+rVV10's mean errors by pass marks that we fixed beforehand. Its measurements are mostly of small molecules, and its desorptions mostly of weakly bound ones, near 200 K. The 55 free-energy barriers to desorption from metals were 22% off, mostly too high, which passes, but is no better than guessing one value for all (rev-vdW-DF2 was 30% off, mostly too low, and misses). Without Au and Ag r²SCAN+rVV10's error is 32%, which would miss. The 31 on bare oxides and graphite were 18% off, which passes (rev-vdW-DF2 was 29% off, and misses). The 20 prefactors of desorption were 1.5 decades off, mostly too high, which only just passes, but is no better than guessing one value for all. The 16 free-energy barriers to a first reaction on metals were 26% off, mostly too low, which misses (rev-vdW-DF2 was 26% off, mostly too low, and misses). The 14 free-energy barriers to a layer's decomposition on metals were 51% off, mostly too high, which misses, and is no better than guessing one value for all (rev-vdW-DF2 was 50% off, and misses). The worst was four times too high, in a perfect layer that left its fragments no free site, and 3 more layers gave no value. The 10 chances that a precursor reacts at a collision were 4.2 decades off, too high in 8, which misses, and is no better than guessing one value for all (rev-vdW-DF2 was 4.0 decades off, too high in 8, and misses). About half of those references are our estimates from the dose that saturates a face, whereas the calculation is for its best site. The 12 chances that H₂ or CH₄ reacts at a collision with a metal were 1.6 decades off, too high in 12, which passes (rev-vdW-DF2 was 1.0 decades off, too high in 10, and passes). The 43 full layers' densities were 27% off, which misses. On metals the outcome was right for 42 of 43 molecules that react on heating, and 18 of 27 that leave whole, which misses. Another 5 of its slowest cases hadn't ended. No rate was checked for a precursor of Mo, Ru or Hf, on a native oxide, or for any precursor on a layer.", "Of 30 random early layers that were searched again, twice as hard and from another seed, 28 (nine on conductors) were compared in r²SCAN+rVV10, as the other two had since been given another form. The full layer's count changed in 10 (36%), by one molecule in seven and by two in three, so its density is rough. At the same coverage the mean energy of adding moved by 0.05 eV on average (4% of its mean size), either way. The first molecule's moved by over 0.1 eV in five, and by 0.69 eV (32%) at most.", "Every OH bridges two Zr, whereas half of those on the like face of HfO₂ are terminal, so the two differ in their sites as well as their cation.", "Every molecule takes one form, that of the first on the clean face, and counts only if it lies about as close to the face as that. Later reactions, such as further bonds to the face or cross-links, are left out, as are the barriers to adding each molecule. The cell holds a whole number of molecules, so the density comes in steps of 0.75 per nm². A real layer has disorder and gaps that so small a cell can't show.", "Energies are electronic ones, extrapolated to no smearing, with no zero-point, thermal or entropy terms and no spin–orbit coupling. They hold for this slab and coverage, and the slab's size wasn't varied for this case.", "These are calculated steps on ideal slabs, and no forecast of whether or where a film grows, even where the methods agree. A rule that we built on such steps called 22 of 50 published cases of selective deposition rightly (44%), where always saying “no selectivity” gets 25."], "coverages": {"about": "An energy of adding is the equation's, for each molecule that was added since the row before, and is negative where that is favourable. Heights are those of each molecule's top atom above the clean face's four highest heavy atoms. The hidden share and the widest opening (a circle's diameter) are of the molecules' van der Waals spheres, seen from straight above. The spacing is the mean distance to the nearest molecule's foot. Charges are Bader's, for each molecule's largest fragment. All but the energies are r²SCAN+rVV10's.", "in_order": [{"molecules": 0, "per_nm2": 0.0, "protons_on_the_face": {"O–H": 6}, "dipole_e_Å": -0.01, "levels_from_the_vacuum_eV": {"highest_filled": -6.53, "lowest_empty": -2.09}}, {"molecules": 1, "per_nm2": 0.8, "energy_of_adding_eV": {"r²SCAN+rVV10": -1.19, "rev-vdW-DF2": -1.05, "optB88-vdW": -1.19, "HSE06-D3(BJ)": -1.26, "ωB97M-V": -1.26, "r²SCAN+rVV10 in VASP": -1.2}, "bonds_to_the_face": {"N–Zr": {"for_each_molecule": 1.0, "mean_Å": 2.51}}, "heights_Å": [4.8], "spacing_Å": 12.0, "hidden_share": 0.16, "widest_opening_Å": 9.2, "charge_e": 0.03, "protons_on_the_face": {"O–H": 6}, "dipole_e_Å": 0.54, "levels_from_the_vacuum_eV": {"highest_filled": -5.8, "lowest_empty": -1.92}}, {"molecules": 2, "per_nm2": 1.5, "bonds_to_the_face": {"N–Zr": {"for_each_molecule": 1.0, "mean_Å": 2.5}}, "heights_Å": [4.7, 4.9], "spacing_Å": 3.9, "hidden_share": 0.34, "widest_opening_Å": 6.4, "charge_e": 0.04, "protons_on_the_face": {"O–H": 6}, "dipole_e_Å": 0.93, "levels_from_the_vacuum_eV": {"highest_filled": -5.25, "lowest_empty": -1.81}}, {"molecules": 3, "per_nm2": 2.3, "bonds_to_the_face": {"N–Zr": {"for_each_molecule": 1.0, "mean_Å": 2.51}}, "heights_Å": [4.6, 4.8, 4.9], "spacing_Å": 4.4, "hidden_share": 0.49, "widest_opening_Å": 5.2, "charge_e": 0.03, "protons_on_the_face": {"O–H": 6}, "dipole_e_Å": 1.19, "levels_from_the_vacuum_eV": {"highest_filled": -4.91, "lowest_empty": -1.55}}, {"molecules": 4, "per_nm2": 3.0, "bonds_to_the_face": {"N–Zr": {"for_each_molecule": 1.0, "mean_Å": 2.49}}, "heights_Å": [4.4, 4.8, 4.9, 5.1], "spacing_Å": 4.3, "hidden_share": 0.64, "widest_opening_Å": 3.4, "charge_e": 0.03, "protons_on_the_face": {"O–H": 6}, "dipole_e_Å": 1.34, "levels_from_the_vacuum_eV": {"highest_filled": -4.64, "lowest_empty": -1.42}}, {"molecules": 5, "per_nm2": 3.8, "is": "the full layer", "bonds_to_the_face": {"N–Zr": {"for_each_molecule": 1.0, "mean_Å": 2.5}}, "heights_Å": [4.5, 4.8, 4.9, 5.1, 5.1], "spacing_Å": 3.7, "hidden_share": 0.78, "widest_opening_Å": 2.4, "charge_e": 0.03, "protons_on_the_face": {"O–H": 6}, "dipole_e_Å": 1.61, "levels_from_the_vacuum_eV": {"highest_filled": -4.29, "lowest_empty": -1.3}}, {"molecules": 6, "per_nm2": 4.5, "is": "one more than the full layer", "bonds_to_the_face": {"N–Zr": {"for_each_molecule": 0.8, "mean_Å": 2.52}}, "heights_Å": [4.8, 4.8, 4.8, 5.1, 5.1, 5.7], "spacing_Å": 3.4, "hidden_share": 0.89, "widest_opening_Å": 1.2, "charge_e": 0.02, "protons_on_the_face": {"O–H": 6}, "dipole_e_Å": 1.82, "levels_from_the_vacuum_eV": {"highest_filled": -4.05, "lowest_empty": -1.16}}]}, "full_layer": {"criterion": "By our own criterion the layer is full once further molecules would each gain over 0.5 eV less than the first, on average. That is the least limit that we use.", "molecules": 5, "per_nm2": 3.8, "count_by_each_method_among_the_listed_coverages": {"r²SCAN+rVV10": 5, "rev-vdW-DF2": 5, "optB88-vdW": 6, "HSE06-D3(BJ)": 5, "ωB97M-V": 5}}, "values": [{"quantity": "the energy of adding the first molecule", "eV": {"r²SCAN+rVV10": -1.19, "rev-vdW-DF2": -1.05, "optB88-vdW": -1.19, "HSE06-D3(BJ)": -1.26, "ωB97M-V": -1.26, "r²SCAN+rVV10 in VASP": -1.2}, "agreement": "The slab's 5 methods with dispersion agree on the sign, and span 0.21 eV, or 18% of r²SCAN+rVV10's value."}, {"quantity": "the mean energy of adding a molecule, up to the full layer", "eV": {"r²SCAN+rVV10": -1.19, "rev-vdW-DF2": -1.05, "optB88-vdW": -1.24, "HSE06-D3(BJ)": -1.28, "ωB97M-V": -1.27, "r²SCAN+rVV10 in VASP": -1.2}, "agreement": "The slab's 5 methods with dispersion agree on the sign, and span 0.23 eV, or 19% of r²SCAN+rVV10's value."}], "desorption": {"about": "Rates are by transition-state theory, from each named method's energies on r²SCAN+rVV10's structures, with a value for each temperature. The spread is the range of the methods' logarithms. rev-vdW-DF2 and optB88-vdW are close kin, so their agreement shows little. Gases are ideal, with their translation, rigid rotation, symmetry number and spin. Calculated vibrations are r²SCAN+rVV10's harmonic ones, of the whole molecule and of the surface's light atoms that it engages. A small imaginary one counts as real, and any under 50 cm⁻¹ is raised to that. Every site is taken to cover 0.2 nm², to match the calculated one, to ignore its neighbours and to trap each molecule that strikes it while it's empty. Desorption follows from that by detailed balance. “At once” marks a constant over kT/h, about 10¹³ s⁻¹, where this theory fails and no spread is given. Tunnelling, other conformers and a weakly bound molecule's free gliding are left out, so the spread isn't the whole error. These are single steps on an ideal face, and not rates of growth. The rates below, of a molecule alone and from the full layer, both take the vibrations of a lone molecule on the clean face.", "celsius": [150, 250, 350, 450], "log10_per_second_alone": {"r²SCAN+rVV10": [4.3, 6.8, 8.4, 9.5], "rev-vdW-DF2": [6.0, 8.1, 9.5, 10.5], "optB88-vdW": [4.3, 6.7, 8.4, 9.5], "HSE06-D3(BJ)": [3.4, 6.0, 7.8, 9.0], "ωB97M-V": [3.5, 6.1, 7.8, 9.0], "spread": [2.6, 2.1, 1.7, 1.5]}}, "structure": {"about": "The full layer as r²SCAN+rVV10 relaxed it, in Å, without the hydrogens on carbon. The vacuum lies along +z.", "cell_in_the_plane": [[11.97, 0.0], [-4.98, 11.11]], "molecules": ["C 5.25 11.47 19.71; C 6.37 11.78 18.94; C 6.33 11.51 17.58; N 5.28 10.92 16.99; C 4.21 10.63 17.73; C 4.15 10.90 19.09", "C 4.27 7.61 19.96; C 5.53 7.86 19.43; C 5.71 7.77 18.06; N 4.72 7.48 17.21; C 3.50 7.30 17.72; C 3.23 7.33 19.08", "C -1.80 4.06 19.98; C -0.65 4.48 19.32; C -0.55 4.31 17.95; N -1.52 3.72 17.23; C -2.63 3.31 17.86; C -2.80 3.47 19.23", "C 4.80 3.68 19.75; C 5.70 4.34 18.93; C 5.64 4.14 17.56; N 4.74 3.32 17.00; C 3.87 2.68 17.79; C 3.87 2.84 19.17", "C -1.67 8.24 19.51; C -2.59 7.39 18.91; C -2.33 6.92 17.63; N -1.24 7.28 16.94; C -0.36 8.10 17.51; C -0.53 8.60 18.80"], "atoms_of_the_face_that_they_are_bonded_to": "Zr 5.22 10.73 14.53; Zr 4.54 3.29 14.46; Zr -1.11 6.94 14.47; Zr -1.27 3.55 14.75; Zr 5.05 7.29 14.73"}, "notes_on_the_results": {"doubts": ["By r²SCAN+rVV10 this form wouldn't be taken up in 100 s at 100 Pa and then stay for a second, between 100 and 300 °C, so the layer may not form."]}, "run_times": ["search for a layer's packing with the learned potential PET-MAD and D3(BJ), 7 runs (137 to 203 atoms): 424 to 688 s each on 32 vCPUs (AMD EPYC, Intel Xeon).", "r²SCAN+rVV10 relaxation in our DFT code, with the learned potential PET-MAD choosing the steps, 3 runs (126 to 170 atoms): 34 to 101 s each on 16 vCPUs (AMD EPYC).", "r²SCAN+rVV10 single point in our DFT code, with a search for lower electronic states, 9 runs (126 to 192 atoms): 116 to 301 s each on 16 vCPUs (AMD EPYC, Intel Xeon).", "anneals by molecular dynamics, and relaxations with a learned potential, and not DFT, 6 runs (137 to 192 atoms): 79 to 152 s each on one shared H100.", "r²SCAN+rVV10 start of a relaxation in our DFT code, with the learned potential PET-MAD choosing the steps, 30 runs (137 to 192 atoms): 37 to 128 s each on 16 vCPUs (AMD EPYC).", "r²SCAN+rVV10 relaxation of a molecule in our DFT code, with the learned potential PET-MAD choosing the steps (11 atoms): 25 s on 8 vCPUs (AMD EPYC).", "r²SCAN+rVV10 single point of a molecule in our DFT code, with a search for lower electronic states (11 atoms): 41 s on 8 vCPUs (AMD EPYC).", "search for a layer's weakest molecule with the learned potential PET-MAD and D3(BJ) (181 atoms): 89 s on 16 vCPUs (Intel Xeon).", "rev-vdW-DF2 single point in our DFT code, with a search for lower electronic states, 7 runs (126 to 192 atoms): 54 to 79 s each on 16 vCPUs (AMD EPYC).", "optB88-vdW single point in our DFT code, with a search for lower electronic states, 7 runs (126 to 192 atoms): 50 to 80 s each on 16 vCPUs (AMD EPYC, Intel Xeon).", "HSE06-D3(BJ) single point in our DFT code, with a search for lower electronic states (126 atoms): 24 s on one H100.", "ωB97M-V single point in our DFT code, with a search for lower electronic states (126 atoms): 45 s on one H100.", "HSE06-D3(BJ) single point in our DFT code, with a search for lower electronic states, 6 runs (137 to 192 atoms): 17 to 22 s each on one H200.", "ωB97M-V single point in our DFT code, with a search for lower electronic states, 6 runs (137 to 192 atoms): 38 to 45 s each on one H200.", "rev-vdW-DF2 single point of a molecule in our DFT code, with a search for lower electronic states (11 atoms): 12 s on 8 vCPUs (AMD EPYC).", "optB88-vdW single point of a molecule in our DFT code, with a search for lower electronic states (11 atoms): 18 s on 8 vCPUs (AMD EPYC).", "HSE06-D3(BJ) single point of a molecule in our DFT code, with a search for lower electronic states (11 atoms): 22 s on 8 vCPUs (AMD EPYC).", "ωB97M-V single point of a molecule in our DFT code, with a search for lower electronic states (11 atoms): 46 s on 8 vCPUs (AMD EPYC)."]}